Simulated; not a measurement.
{"formula": "K2CuBr3", "space_group": "Pnma", "property": "band gap", "method": {"name": "HSE06, without phonons or spin–orbit coupling, but for the values that name the coupling", "program": "dft", "known_error": "In our tests on 80 compounds of Cu or Ag, HSE06 missed the measured gap by 0.35 eV on average, and was usually too narrow."}, "notes": ["The remaining notes are on the crystal's structure and ground state.", "r²SCAN binds monovalent Cu in halides too weakly against divalent Cu and the metal, by 0.3 to 0.5 eV for each Cu atom in our tests against measurement. So it makes the real CuCl, CuBr and CuI unstable, and halides with less Cu too stable."], "structure": {"cell": {"a": 12.457, "b": 4.255, "c": 13.088}, "sites": [["K", "4c", 0.0142, 0.25, 0.1773], ["K", "4c", 0.1772, 0.25, 0.5163], ["Cu", "4c", 0.2554, 0.25, 0.8036], ["Br", "4c", 0.131, 0.25, 0.948], ["Br", "4c", 0.2774, 0.25, 0.2093], ["Br", "4c", 0.4421, 0.25, 0.8624]], "relaxed_in": "r²SCAN+rVV10", "starting_structure": "a calculated one from the Materials Project"}, "values": {"band_gap_eV": 3.73, "gap_type": "direct", "valence_top_at": "Γ", "conduction_bottom_at": "Γ", "least_direct_gap_eV": 3.73, "band_gap_with_spin_orbit_eV": 3.7}, "ground_state": {"method": "r²SCAN+rVV10", "program": "dft", "energy_above_hull_meV_per_atom": 3, "band_gap_eV": 2.43, "magnetic_order": "none"}, "notes_on_the_results": {"notes": ["The gap with spin–orbit coupling is HSE06's, less the 0.03 eV that the coupling takes from the gap in r²SCAN on this structure."]}, "run_times": {"this_property": ["HSE06 single point with band energies (24 atoms, 12 k-points, bands at 4 k-points): 67 s on 32 vCPUs (AMD EPYC).", "r²SCAN single point (24 atoms, 12 k-points): 18 s on 4 vCPUs (AMD EPYC).", "r²SCAN single point (24 atoms, 81 k-points): 14 s on 16 vCPUs (AMD EPYC).", "r²SCAN single point with band energies (24 atoms, 12 k-points, bands at 54 k-points): 20 s on 16 vCPUs (AMD EPYC).", "r²SCAN single point with band energies (24 atoms, 12 k-points, bands at 4 k-points): 23 s on 4 vCPUs (AMD EPYC).", "r²SCAN+SOC single point with band energies (24 atoms, 12 k-points, with a search for the band edges over many further k-points): 39 s on 16 vCPUs (AMD EPYC).", "Together these used 58 vCPU-minutes.", "Of these, the runs added for a study of the band edges with spin–orbit coupling (methods run: r²SCAN, r²SCAN+SOC) used 22 vCPU-minutes.", "A calculation may also rest on runs that weren't added for it."]}}